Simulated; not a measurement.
{"formula": "Ba2NpMoO6", "space_group": "I4/m", "property": "refractive index and optical absorption", "method": {"name": "r²SCAN+U by independent particles, moved to HSE06's gap, without excitons, local fields, phonons or spin–orbit coupling", "program": "dft", "known_error": "We have no test on magnets, and in our tests on 54 other crystals with direct gaps over 1.2 eV, it missed the refractive index measured below the gap by 3% on average."}, "notes": ["Spin–orbit coupling, which is left out, splits a partly filled f shell, and may change the gap and this spectrum markedly.", "The onsets share the error of HSE06's gap. We have no test on such magnets, and in our tests on four magnetic dioxides of actinides HSE06 missed the measured gap by 0.3 eV on average.", "The remaining notes are on the crystal's structure and ground state.", "A partly filled 5f shell has several states in r²SCAN, and a calculation can end in one that is up to 0.1 eV per atom above the lowest, with another gap and another ranking of the magnetic orders.", "The ground state's moments on neptunium are the spins alone, without the orbital moments that spin–orbit coupling brings. The real moments on neptunium, and their order, may be quite different, or they may vanish.", "r²SCAN puts the filled 5f levels of neptunium too high and the empty ones too low, so the real gap may be much wider than r²SCAN's, as it was by 1.5 to 2 eV in our tests of three dioxides.", "r²SCAN+U can choose the wrong magnetic order, or give one to a crystal that really has none."], "caution": "Some of these results are doubtful; see the notes after them.", "structure": {"cell": {"a": 5.953, "c": 8.603}, "sites": [["Ba", "4d", 0, 0.5, 0.25], ["Np", "2a", 0, 0, 0], ["Mo", "2b", 0, 0, 0.5], ["O", "4e", 0, 0, 0.2539], ["O", "8h", 0.2215, 0.2783, 0]], "relaxed_in": "r²SCAN+U (U = 2.7 eV on Mo)", "starting_structure": "a calculated one, made by putting other elements into a structure from the Materials Project or the Crystallography Open Database and relaxing it with the learned potential PET-OMat"}, "values": {"refractive_index_at_long_wavelengths": 2.36, "electronic_permittivity": 5.57, "refractive_index_at_589_nm": 2.97, "refractive_index_at_589_nm_by_polarisation": {"across c": 3.19, "along c": 2.55}, "birefringence_at_long_wavelengths": 0.186, "birefringence_at_589_nm": 1.472, "abbe_number": null, "onset_of_direct_absorption_at_1_per_μm_eV": 1.54, "onset_above_band_gap_eV": 0.16, "onset_of_direct_absorption_at_10_per_μm_eV": 2.07, "direct_absorption_at_589_nm_per_μm": 18, "efficiency_of_an_ideal_solar_cell_0.5_μm_thick_by_direct_absorption_percent": 25.0}, "ground_state": {"method": "r²SCAN+U", "program": "dft", "energy_above_hull_meV_per_atom": 0, "magnetic_order": "antiferromagnetic"}, "notes_on_the_results": {"notes": ["Every transition is moved up by 0.47 eV, which makes the least direct gap 1.53 eV, as in HSE06. The band gap in HSE06 is 1.39 eV, and without phonons nothing is absorbed between the two.", "The transition across r²SCAN+U's least direct gap is weak: its Kane energy 2|p|²/m is 0.01 eV, as a mean over polarisations (0.00 across c and 0.04 along c). No transition at that point up to 3.0 eV higher has a mean Kane energy of 1 eV.", "Some polarisation reaches 1 per μm at 1.53 eV, and each has done so by 1.68 eV. But they don't all reach it at once until 2.02 eV. By axis, it is first reached at 1.57 eV across c and 1.53 eV along c.", "Up to 9 eV, the mean ε₂, smoothed by 0.1 eV, has peaks of 3.2 at 2.1 eV and 6.4 at 8.3 eV.", "Light of 589 nm lies above the direct gap, so the index there is the real part of a complex one, which we haven't tested and which can change fast with the wavelength. The mean index doesn't rise from 656 nm to 486, where it is 2.60 and 2.25, so it has no Abbe number.", "The mean indices, the absorption, its onsets and the efficiency are from n and k averaged over the three principal polarisations, whose permittivities are the eigenvalues of the complex tensor. The electronic permittivity is the mean of those eigenvalues in the static limit, and so needn't be the mean index squared. At 589 nm the three polarisations have indices of 2.44, 2.55 and 3.91, and coefficients 4πk/λ of 3.4, 3.5 and 46 per μm. The calculated state has less symmetry than the space group, so the principal polarisations aren't those that the space group singles out, and this spectrum is that of one domain. A figure across c is from ε averaged over that plane. The onsets that are given for single polarisations are for linear ones, which needn't be these. Where the polarisations differ much, a real film or powder can be far from their mean, depending on its grains' size and orientation.", "Sunlight (AM1.5G) offers 33.3 mA/cm² above the band gap of 1.39 eV, of which a film 500 nm thick on a mirror, with no reflection at its front, absorbs 25.0 by direct transitions. With only the radiative loss of a perfect absorber with that gap, a film's efficiency would be 25.0%.", "In a magnet one shift for all transitions is crude, and those within an ion's own shell, which colour many such crystals, are missing. Its magnetic order, with its orbitals, has less symmetry than the given structure, and so adds to any difference between polarisations. Domains, or warmth, would average that part out. With Np, spin–orbit coupling could lower the edge by anything from almost nothing to about 1.2 eV, and no value from this spectrum is corrected for that. If p, d or f levels of Np form a band edge, spin–orbit coupling mixes them, which can brighten a weak or forbidden transition, though not one that parity forbids, and can shrink the spread between polarisations. r²SCAN+U misplaces the f levels of Np, so the transitions from or to them are unreliable.", "The order of its spins splits polarisations that the given structure makes alike, so the spread of the onsets is unsure, and the birefringence may owe something to that order.", "HSE06 can hold up moments and open a false gap in a compound of a 4d or 5d metal that is really a metal, as many ruthenates and molybdates are.", "The remaining notes are on the crystal's structure and ground state.", "In its magnetic order, a distortion strains the crystal by up to 0.4%, which is averaged out in the structure that is given."]}, "run_times": {"this_property": ["HSE06 single point with band energies, 2 runs (20 atoms, 30 k-points, bands at 6 k-points, spin-polarised): 11 to 12 min each on 16 vCPUs (Intel Xeon).", "PBEsol+U single point, 2 runs (20 atoms, 8 k-points, spin-polarised): 38 s to 1.8 min each on 4 vCPUs (Intel Xeon).", "PBEsol+U search for the lowest filling of the orbitals (20 atoms, 8 k-points, spin-polarised, light settings): 5.1 min on 4 vCPUs (AMD EPYC 9R45).", "r²SCAN+U single point with independent-particle optics, 2 runs (20 atoms, 144 k-points, spin-polarised): 75 s (1 k-point for the optics, 81 empty bands) and 43 min (118 empty bands, k·p interpolation between the k-points) on 16 vCPUs (Intel Xeon).", "Together these used 18 vCPU-hours."]}}